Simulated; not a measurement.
{"formula": "V2Te2O9", "space_group": "P2_1/c", "property": "point defect", "of": {"defect": "Cl on O's site", "site": ["O", "4e", 0.1906, 0.6417, 0.9498]}, "method": {"name": "HSE06 supercell at one k-point, with the atoms held where r²SCAN left them after a search in PBEsol, and corrected for its size", "program": "VASP 6.6.1, with our DFT code for the band gap and the permittivities, and pydefect 0.10.1 for the correction"}, "notes": ["Only the nearest neighbours are listed, so longer bonds may be left out.", "In such a compound of V, HSE06's gap may be too wide as well as too narrow, and the levels' depths err with it.", "The remaining notes are on the crystal's structure and ground state.", "In our tests on thirteen oxides of pentavalent V, the gap in r²SCAN was from 13% narrower than the measured one to 30% wider, and more often wider."], "caution": "Some of these results are doubtful; see the notes after them.", "structure": {"cell": {"a": 7.23, "b": 9.583, "c": 10.112, "beta": 93.96}, "sites": [["V", "4e", -0.0012, 0.249, 0.0397], ["V", "4e", 0.2915, 0.537, 0.2645], ["Te", "4e", 0.1377, 0.0205, 0.2881], ["Te", "4e", 0.4565, 0.2207, 0.5623], ["O", "4e", 0.0727, 0.6378, 0.57], ["O", "4e", 0.0611, 0.6394, 0.3058], ["O", "4e", 0.0951, 0.0601, 0.6739], ["O", "4e", 0.1695, 0.1512, 0.4292], ["O", "4e", 0.1906, 0.6417, 0.9498], ["O", "4e", 0.2435, 0.1963, 0.125], ["O", "4e", 0.3472, 0.0422, 0.8983], ["O", "4e", 0.4081, 0.7024, 0.2802], ["O", "4e", 0.4452, 0.0418, 0.6433]], "relaxed_in": "r²SCAN", "starting_structure": "a measured one from the Crystallography Open Database"}, "values": {"host_band_gap_eV": 3.23, "stable_charges": [1, 0], "transition_levels": [{"charges": "+1/0", "above_valence_band_eV": 1.79, "below_conduction_band_eV": 1.44}]}, "ground_state": {"method": "r²SCAN", "program": "our DFT code", "energy_above_hull_meV_per_atom": 0, "magnetic_order": "none"}, "notes_on_the_results": {"notes": ["Charges from +1 to −1 were calculated, in a supercell of 104 atoms whose images lie 12.0 Å apart. There, at one mean-value k-point, away from Γ, VASP relaxed eleven defect structures with PBEsol, and then, with r²SCAN, the best at each charge that the defect held. A relaxation stops, often at its first step in the second functional, once it is predicted to gain under 4 meV more in the first or 8 meV in the second, and that gain is counted. One that runs out of steps may have up to 50 meV left. The size correction (after Kumagai and Oba) uses a static permittivity of 14 to 22 by axis. Of three sites it is on the one that is lowest at a charge of +1, by 0.45 and 0.99 eV in PBEsol. Its other charges were started only there, and on another site its levels may differ. Of the nine sites that O has, only three were calculated.", "VASP then ran HSE06 on two of the defect's structures and on the perfect cell, with the atoms held. Those are the states that were stable in r²SCAN or might become so, and the hybrid hasn't tested any other charge. The valence-band top is the perfect cell's highest level, moved by r²SCAN's step from its k-point to the true top, and the gap of 3.2 eV is HSE06's by our DFT code. These values leave out spin–orbit coupling, which hardly changes the ground state's gap.", "As the Fermi level rises through the gap, the defect's charge goes from +1 to 0. (+1/0) lies 1.79 eV above the valence-band top and 1.44 eV below the conduction-band bottom. No negative state was found to be stable in the gap.", "Counting from the valence-band top, the study from r²SCAN's energies, in the same gap, has (+1/0) at 2.14 eV.", "At a charge of +1, it has 1 V at 2.26 Å, where O had 1 V at 1.73 Å, and lies 0.6 Å off the site. At a charge of 0, with one unpaired electron and 85% of the atoms' spin on one V, it has 1 V at 2.29 Å and 1 Te at 2.73 Å, where O had 1 V at 1.73 Å and 1 Te at 2.67 Å, and lies 0.6 Å off the site.", "At a charge of −1 the extra electrons spread widely from each of the search's usual starting structures that settled in PBEsol, whose conduction band lies too low. So three distorted starting structures were relaxed again at a k-point where that band lies 0.12 eV higher. None gave a settled structure with those electrons localised in the gap. A DX centre isn't ruled out."], "on_the_method": {"known_error": "Twenty donors' levels were 0.13 eV from measured ones on average, but the eight deeper than 0.1 eV were 0.3 off and the worst 1.2."}}, "run_times": {"this_property": ["Our DFT code, r²SCAN single point (52 atoms, 16 k-points): 13 s on 16 vCPUs (AMD EPYC).", "Our DFT code, HSE06 single point with band energies (52 atoms, 16 k-points, bands at 3 k-points): 6.9 min on 32 vCPUs (AMD EPYC).", "Our DFT code, r²SCAN single point with band energies (52 atoms, 36 k-points, bands at 4 k-points): 22 s on 16 vCPUs (AMD EPYC).", "Our DFT code, r²SCAN DFPT Γ-point phonons, permittivity and Born charges with their ground state (52 atoms, 24 k-points, further k-points of its own for the field's response): 5.8 min on 16 vCPUs (AMD EPYC).", "pydefect, finite-size charge corrections, 12 runs: 2 to 4 s each on 4 vCPUs, summing to 28 s.", "Its runs, timed or not, include those on the perfect crystal, and the semilocal search for the defect's structures."]}}